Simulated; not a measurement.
{"formula": "Sr3WN3", "space_group": "P6_3/m", "property": "plasma frequency and Fermi velocity", "method": {"name": "r²SCAN", "program": "The DFT code and BoltzTraP2 26.3.1", "known_error": "In our tests on 28 metals, its plasma frequencies missed the measured ones by 13% in the median and were mostly too high, most of all in the magnets Fe and FeSn, at 1.7 and 2.6 times the measured."}, "caution": "Some of these results are doubtful; see the notes after them.", "structure": {"cell": {"a": 7.945, "c": 5.336}, "sites": [["Sr", "6h", 0.35, 0.0952, 0.25], ["W", "2c", "1/3", "2/3", 0.25], ["N", "6h", 0.1159, 0.6953, 0.25]], "relaxed_in": "r²SCAN", "starting_structure": "a calculated one from the Materials Project"}, "values": {"plasma_frequency_eV": null, "rms_fermi_velocity_1e5_m_per_s": null, "resistivity_times_mean_free_path_1e-16_ohm_m2": null}, "ground_state": {"method": "r²SCAN", "program": "dft", "energy_above_hull_meV_per_atom": 39, "magnetic_order": "none"}, "notes_on_the_results": {"notes": ["The sums over the Fermi surface are at 300 K, without spin–orbit coupling. The plasma frequency is Drude's, unscreened. All electrons are taken to have one mean free path λ, which isn't calculated. Correlations that make electrons heavier are left out. The figures below failed a check, so they are only a guide, and aren't given as values.", "The plasma frequency is 0.32 eV in the ab plane and 2.19 along c, with a root mean square of 1.29. The root-mean-square velocity is 3.30 × 10⁵ m/s. On their own k-mesh, these sums have 0.12 states per eV and atom at the Fermi level.", "The resistivity times λ is 1300 × 10⁻¹⁶ Ω m² in the ab plane and 35.7 along c, with a harmonic mean of 102. A product of over 999 isn't given as a value, since it is only rough, and the k-mesh's noise can make it far too low.", "These figures aren't settled: between the two densest k-meshes that were used, the lowest, the middle and the highest plasma frequency differ by 0.00, 0.00 and 0.41 eV, and their root mean square by 18%.", "These figures fail our check of the slopes at some points, where the interpolated ones are about 8% too steep.", "The remaining notes are on the crystal's structure and ground state.", "The ground state's bands, in r²SCAN, touch or overlap only slightly, and that functional can close a real gap."]}, "run_times": {"this_property": ["r²SCAN single point with band energies (14 atoms, 96 k-points, bands at 40 k-points): 24 s on 4 vCPUs (AMD EPYC).", "r²SCAN single point with band energies, 19 runs (14 atoms, 96 k-points): from 12 s (bands at 98 k-points) to 85 s (bands at 2,214 k-points) on 16 vCPUs, summing to 13 min.", "BoltzTraP2, band interpolation and Boltzmann transport, 5 runs (14 atoms, 4 bands): from 2 s (234 irreducible k-points) to 20 s (1,602 irreducible k-points) on 4 vCPUs (AMD EPYC), summing to 33 s.", "BoltzTraP2, band interpolation and Boltzmann transport, 2 runs (14 atoms, 4 bands): 77 s (4,575 irreducible k-points) and 11 min (13,284 irreducible k-points) on 32 vCPUs.", "Together these used 9.9 vCPU-hours."]}}